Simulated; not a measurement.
{"material": "amorphous Sn₇₅Zn₁₄In₁₁ oxide", "nominal_atomic_percent": {"In": 3.92, "O": 64.35, "Sn": 26.74, "Zn": 4.99}, "how_its_cells_were_made": "The learned potential PET-MAD-S 1.6 cooled 6 melts of about 101 atoms (starting temperature 3400 to 3800 K) at 75 to 84 K/ps, with its pressure corrected to DFT's, to 45% of their starting temperature, and then to 300 K in a few ps. VASP, in r²SCAN+rVV10 without spin, then relaxed each glass's atoms and volume at 0 K. Springs kept the hot anions from pairing. So fast a quench leaves more disorder than a real glass has, and the composition may really crystallise or unmix.", "cell": "Number 5 of 6. One cell's values scatter about the glass's.", "atoms_in_the_cell": {"In": 4, "O": 65, "Sn": 27, "Zn": 5}, "structure": {"method": "A learned potential's quench, last relaxed in r²SCAN+rVV10 by our DFT code.", "cubic_cell_side_angstrom": 10.848, "positions_angstrom": {"In": [[0.39, 8.82, 1.34], [6.35, 1.69, 6.68], [6.1, 8.65, 3.77], [8.75, 1.47, 4.1]], "O": [[4.5, 10.13, 3.73], [5.46, 6.76, 7.99], [1.79, 3.25, 9.72], [9.89, 1.77, 10.47], [9.09, 3.5, 7.21], [2.21, 7.89, 0.95], [1.84, 2.01, 1.03], [8.02, 5.35, 5.18], [1.65, 6.76, 6.89], [9.43, 9.49, 7.67], [7.24, 10.75, 3.35], [2.79, 0.92, 9.2], [5.52, 4.88, 4.79], [3.55, 9.27, 6.39], [0.02, 4.1, 1.59], [3.87, 4.48, 0.23], [7.03, 8.66, 1.54], [7.8, 1.87, 8.41], [5.36, 6.96, 2.61], [6.23, 3.86, 7.37], [2.6, 5.21, 2.49], [1.71, 9.44, 8.36], [9.91, 7.23, 6.24], [4.3, 1.55, 7.11], [4.37, 9.49, 8.95], [4.01, 9.87, 0.61], [8.83, 3.39, 3.18], [1.8, 10.28, 2.85], [10.59, 1.92, 5.34], [5.3, 7.44, 10.79], [2.92, 4.82, 5.28], [0.33, 0.88, 8.18], [10.25, 6.97, 1.11], [8.03, 8.63, 4.79], [7.94, 5.62, 2.31], [6.17, 10.33, 6.6], [1.9, 3.23, 7.27], [0.33, 4.64, 5.31], [6.92, 0.07, 0.36], [7.38, 2.61, 0.7], [2.76, 7.69, 4.07], [5.53, 4.02, 2.41], [3.72, 4.7, 8.29], [1.23, 5.57, 10.38], [8.01, 5.81, 7.77], [2.87, 2.55, 3.84], [5.82, 7.59, 5.66], [4.61, 1.59, 1.8], [9.42, 1.08, 2.16], [2.98, 7.01, 9.22], [6.31, 4.91, 10.34], [6.62, 2.32, 4.54], [2.16, 0.6, 5.67], [9.87, 9.34, 2.8], [10.64, 5.33, 8.26], [1.45, 10.37, 0.14], [0.68, 9.12, 5.45], [8.36, 0.8, 6.04], [5.19, 2.34, 9.68], [8.19, 6.98, 10.32], [0.1, 6.8, 3.7], [9.03, 4.3, 10.32], [10.62, 7.79, 9.27], [6.92, 9.14, 8.97], [9.48, 9.74, 0.14]], "Sn": [[1.63, 6.24, 4.92], [2.65, 9.69, 4.57], [6.36, 5.74, 6.44], [7.68, 4.04, 8.79], [4.62, 5.91, 9.64], [5.44, 3.13, 0.6], [9.72, 1.65, 7.2], [2.9, 0.01, 7.42], [5.75, 9.45, 10.59], [0.94, 1.33, 10.05], [9.92, 8.31, 4.48], [0.36, 8.35, 7.37], [2.69, 8.82, 10.08], [8.8, 8.71, 9.44], [1.91, 4.14, 0.8], [9.31, 2.91, 1.19], [6.83, 6.68, 1.07], [8.33, 10.25, 1.74], [1.58, 2.77, 5.37], [10.11, 6.01, 10.22], [7.13, 4.28, 3.7], [1.77, 5.24, 8.36], [3.93, 4.25, 3.68], [9.61, 5.27, 6.48], [3.56, 2.73, 8.59], [2.96, 0.44, 1.62], [5.3, 8.68, 7.3]], "Zn": [[3.45, 7.15, 2.24], [7.98, 9.74, 6.37], [5.6, 0.96, 3.4], [9.98, 5.64, 2.49], [7.89, 1.22, 10.13]]}}, "density": {"method": "The volume that VASP's r²SCAN+rVV10 gave after the learned potential's quench.", "known_error": "It was 4% from the measured density (root mean square) in 45 oxide glasses and dense films.", "g_per_cm3": 6.54}, "thermal_conductivity": {"method": "Calculated by the harmonic theory of Allen and Feldman, in r²SCAN+rVV10 without spin, by our plane-wave PAW DFT code. That relaxed the cell's atoms again at its volume, to 0.003 eV/Å, and found its force constants by perturbation theory, at 500 eV and Γ. They were interpolated to 4×4×4 wavevectors, with the long-ranged forces of the Born charges. A mode's diffusivity sums its couplings to the others by the heat flux, and we gave that sum's delta function a Gaussian's standard deviation of 1.1 meV, which is four spacings of the lower half of the modes. The modes have Bose–Einstein statistics, and the structure is frozen at every temperature. Anharmonicity, the long free paths of sound waves, any electrons' heat and a film's interfaces are left out.", "known_error": "It usually reads low, and it failed its check on films. For about 55 bulk oxide glasses at room temperature, it gave a median 0.8 of the measured value, and 0.65 to 1.1 for eight in ten. About a quarter of those were measured as diffusivities, which we multiplied by our own heat capacities. For 19 oxide and nitride films the median was 0.8 too, but that range was 0.5 to 1.6, and it predicted the changes between one laboratory's films no better than assuming none. In–Zn and In–Ga–Zn oxides read 0.45 to 0.75, and no oxide of Hf or Zr could be checked. Other temperatures are nearly unchecked, and the cold values can be much lower still, as Si₃N₄'s was at 100 K.", "at_300_k_w_per_m_k": 0.801, "along_x_y_and_z_at_300_k_w_per_m_k": [0.847, 0.759, 0.799], "by_temperature_w_per_m_k": {"100 K": 0.43, "150 K": 0.574, "200 K": 0.677, "250 K": 0.75, "300 K": 0.801, "400 K": 0.866, "500 K": 0.901, "600 K": 0.922}}, "dielectric_response": {"method": "Perturbation theory in r²SCAN+rVV10 by our DFT code, on a shifted 2×2×2 mesh, with the ions' part from the harmonic modes at Γ. One soft mode can dominate that part in a cell.", "known_error": "These weren't themselves checked against measurements. In 356 oxide cells both constants were a median 2% above those of a method in VASP, whose static constant erred by about 25% against measured oxides. That one was 1.6 to 1.8 times too high for five of nine films with much La or Zr, and only 0.4 to 0.6 of the four highest measured constants, those of Nb₂O₅, SrTa₂O₆, LaLuO₃ and a bismuth borate.", "electronic_dielectric_constant": 4.37, "static_dielectric_constant": 16.0, "mean_born_charges_e": {"In": 3.47, "O": -2.08, "Sn": 4.09, "Zn": 2.18}}, "run_times": ["r²SCAN+rVV10 relaxation, perturbation theory with a field and Allen–Feldman sums in our DFT code (101 atoms): 719 s on 16 vCPUs (AMD EPYC)."]}